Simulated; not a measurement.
{"formula": "NiGe2", "space_group": "Cmce", "property": "electric field gradients and quadrupole couplings", "method": {"name": "r²SCAN", "program": "our DFT code", "known_error": "In our tests on 74 crystals, 83 quadrupole couplings of various elements lay typically 10% from the measured ones, and within 25% four times in five, though small ones can be far off."}, "notes": ["The gradients are for atoms at rest. Vzz is the tensor's principal value of largest size. A coupling is the size of eQVzz/h, for the isotope's tabulated quadrupole moment Q (Stone, IAEA, INDC(NDS)-0833, 2021). A site's number counts its element's sites in the structure's order.", "The gradient at Ni is less sure than the known error says. In our repeats of gradients over 0.3 × 10²¹ V/m² that passed our other checks, our DFT code's and VASP's sizes differed by over a quarter at 17 of 48 sites of Ni and 12 of 44 of Ir, against 4% of all others.", "The remaining notes are on the crystal's structure and ground state.", "A real form can lie above another if it is made at high pressure or temperature. DFT can also misrank two forms, as r²SCAN puts rutile above anatase, and hcp Co above bcc."], "caution": "Some of these results are doubtful; see the notes after them.", "structure": {"cell": {"a": 10.785, "b": 5.743, "c": 5.737}, "sites": [["Ni", "8d", 0.1156, 0, 0], ["Ge", "8e", 0.25, 0.2443, 0.25], ["Ge", "8f", 0, 0.1546, 0.3434]], "relaxed_in": "r²SCAN", "starting_structure": "a calculated one from the Materials Project"}, "values": {"sites": {"Ni": {"Vzz_1e21_V_per_m2": -1.82, "asymmetry": 0.06, "isotope": "61Ni", "quadrupole_coupling_size_MHz": 7.12, "highest_NQR_line_MHz": 3.56}, "Ge1": {"Vzz_1e21_V_per_m2": -1.36, "asymmetry": 0.26, "Vzz_axis": "at 41° to its shortest bond (to Ni)", "isotope": "73Ge", "quadrupole_coupling_size_MHz": 6.47, "highest_NQR_line_MHz": 1.07}, "Ge2": {"Vzz_1e21_V_per_m2": 6.58, "asymmetry": 0.33, "Vzz_axis": "along a", "isotope": "73Ge", "quadrupole_coupling_size_MHz": 31.2, "highest_NQR_line_MHz": 5.15}}}, "ground_state": {"method": "r²SCAN", "program": "our DFT code", "energy_above_hull_meV_per_atom": 89, "magnetic_order": "none"}, "notes_on_the_results": {"notes": ["At Ge1, a coarser mesh of k-points changes the gradient by 5%.", "By Löwdin's projections, Ge1's p orbital along the axis of Vzz holds 0.90 electrons, and the two across it 0.89 each on average; Ge2's p orbital along the axis of Vzz holds 0.83 electrons, and the two across it 0.94 each on average. These counts move charge from anions to cations, so they compare only between sites with like neighbours, and to about 0.03 electron. So small an imbalance says little about the gradient.", "At Ni, a coarser mesh of k-points may change the gradient by up to a quarter, or by 0.04 × 10²¹ V/m² where it is small.", "The remaining notes are on the crystal's structure and ground state.", "Another structure of this formula, one built by analogy with a form of NiSi₂, in space group Fm-3m, lies 26 meV per atom below the crystal."]}, "run_times": {"this_property": ["Our DFT code, r²SCAN single point with electric field gradients, 2 runs (12 atoms): 15 s (560 k-points) and 16 s (1,024 k-points) on 16 vCPUs.", "Our DFT code, r²SCAN single point (12 atoms, 560 k-points): 17 s on 16 vCPUs (AMD EPYC).", "Together these used 13 vCPU-minutes."]}}